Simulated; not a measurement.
{"formula": "AcSeI", "space_group": "P4/nmm", "property": "effective masses", "method": {"name": "r²SCAN+rVV10 without spin–orbit coupling or phonons, as the bare bands' conductivity masses, averaged over each edge's carriers at 300 K", "program": "The DFT code and BoltzTraP2 26.3.1", "known_error": "In our tests against HSE06 with spin–orbit coupling, r²SCAN's mean masses were 8% off for the electrons of 12 semiconductors and 13% off for the holes of nine, which were mostly too light."}, "notes": ["A carrier's mass is the harmonic mean over directions.", "The distance to the next band is the least at one k-point, among the states within 0.1 eV of the edge.", "Spin–orbit coupling on its heavy atoms can change the masses markedly.", "Coordinates of k are in the reciprocal axes of the conventional cell.", "The remaining notes are on the crystal's structure and ground state.", "The gap in r²SCAN+rVV10 is typically 20 to 30% too narrow, by our tests."], "caution": "Some of these results are doubtful; see the notes after them.", "structure": {"origin_choice": 2, "cell": {"a": 5.404, "c": 7.699}, "sites": [["Ac", "2c", 0.25, 0.25, 0.1975], ["Se", "2a", 0.75, 0.25, 0], ["I", "2b", 0.75, 0.25, 0.5]], "relaxed_in": "r²SCAN+rVV10", "starting_structure": "a calculated one from the Alexandria database"}, "values": {"electron_mass_mₑ": 0.55, "electron_masses_by_direction_mₑ": {"in the ab plane": 0.52, "along c": 0.63}, "electron_density_of_states_mass_mₑ": 0.93, "effective_density_of_conduction_states_at_300_K_per_cm3": 2.3e+19, "conduction_bottom_at": "M", "distance_to_the_next_conduction_band_eV": 0.0, "hole_mass_mₑ": 0.89, "hole_masses_by_direction_mₑ": {"in the ab plane": 1.3, "along c": 0.56}, "hole_density_of_states_mass_mₑ": 3.0, "effective_density_of_valence_states_at_300_K_per_cm3": 1.3e+20, "valence_top_at": "Γ", "distance_to_the_next_valence_band_eV": 0.0}, "ground_state": {"method": "r²SCAN+rVV10", "program": "dft", "energy_above_hull_meV_per_atom": 57, "magnetic_order": "none"}, "notes_on_the_results": {"notes": ["Two bands meet at the conduction bottom, to within 5 meV.", "With spin–orbit coupling the valence top is at a point near k = (0.23, 0.23, 0), so the holes' masses may differ from these.", "The remaining notes are on the crystal's structure and ground state.", "The crystal's relaxation began in space group P2_1/m with 6 atoms in the primitive cell, and ended within 0.03 Å of the higher symmetry of space group P4/nmm.", "The crystal's strongest bonds, judged by their lengths, formed layers before its relaxation, and now form a three-dimensional network."]}, "run_times": {"this_property": ["r²SCAN+rVV10 single point with band energies, 2 runs (6 atoms, 36 k-points): 50 s (bands at 61 k-points) and 51 s (bands at 74 k-points) on 4 vCPUs (Intel Xeon).", "r²SCAN+rVV10 single point with band energies, 4 runs (6 atoms, 36 k-points): from 11 s (bands at 278 k-points) to 33 s (bands at 320 k-points) on 16 vCPUs, summing to 99 s.", "BoltzTraP2, band interpolation and Boltzmann transport (6 atoms, 6 bands, 637 irreducible k-points): 30 s on 4 vCPUs (AMD EPYC).", "Together these used 35 vCPU-minutes."]}}